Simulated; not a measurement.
{"formula": "CaAu2GeSe2S2", "space_group": "C2", "property": "second-order optical susceptibility", "method": {"name": "r²SCAN perturbation theory to third order, for the electrons at low frequency with the ions held, on the structure from r²SCAN+rVV10", "program": "The DFT code, with our own scripts for the figures over directions", "known_error": "In our tests on CdTe, ZnGeP₂, GaAs and ZnO, whose gaps in r²SCAN are under 1.5 eV, the largest entries were 1.2, 1.2, 1.35 and 3.2 times those measured with infrared light (ZnO's by Zu et al., arXiv:2304.14532), and a smaller entry was far rougher."}, "notes": ["The response has local fields but no excitons, and keeps r²SCAN's own gap, which is about 1.3 eV on its k-mesh, though a mesh can miss the band edges.", "d is half of χ⁽²⁾, in Voigt's notation with x along a, y along b and z normal to both. Symmetry, and Kleinman's at low frequency, gives the entries that aren't listed, and all change sign in the inverted crystal.", "A powder's d is Kurtz and Perry's root mean square over orientations, which ignores phase matching. The largest d is a size, without its sign.", "The values leave out spin–orbit coupling.", "The remaining notes are on the crystal's structure and ground state.", "The gap in r²SCAN+rVV10 is typically 20 to 30% too narrow, by our tests."], "values": {"powder_d_pm_per_V": 12.4, "largest_d_with_pump_and_harmonic_polarised_alike_pm_per_V": 20.8, "light_polarised_for_that_d": "at θ = 89° from z and φ = 142° from x", "d_pm_per_V": {"d16": -17.1, "d23": 10.1, "d22": -5.17, "d14": 0.8}, "refractive_indices_for_light_polarised": {"along b": 2.45, "at θ = 57° from z and φ = 0° from x": 2.537, "at θ = 33° from z and φ = 180° from x": 2.76}, "miller_ratio_pm_per_V": 0.067}, "structure": {"cell": {"a": 10.697, "b": 7.042, "c": 6.424, "beta": 125.86}, "sites": [["Ca", "2a", 0, 0, 0], ["Au", "2b", 0, 0.287, 0.5], ["Au", "2b", 0, 0.7168, 0.5], ["Ge", "2a", 0, 0.513, 0], ["Se", "4c", 0.1667, 0.3127, 0.9663], ["S", "4c", 0.1487, 0.7007, 0.3454]], "relaxed_in": "r²SCAN+rVV10", "starting_structure": "a calculated one from the Open Quantum Materials Database"}, "ground_state": {"method": "r²SCAN+rVV10", "program": "dft", "energy_above_hull_meV_per_atom": 89, "magnetic_order": "none"}, "notes_on_the_results": {"notes": ["Miller's ratio is the powder's d over the cube of the mean linear susceptibility. The run bounds its own numerical error at 0.03 pm/V in an entry of d."]}, "run_times": {"this_property": ["r²SCAN DFPT Raman tensors and χ⁽²⁾ with their ground state (8 atoms, 4×4×4 k-mesh, 7×7×7 k-mesh for the density and further k-points of its own for the field's response): 3.4 min on 16 vCPUs (Intel Xeon)."]}}